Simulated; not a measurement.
{"formula": "TaPdPt", "space_group": "Ama2", "property": "electric field gradients and quadrupole couplings", "method": {"name": "r²SCAN", "program": "our DFT code", "known_error": "These runs use's own PAW data, which differ from the ground state's."}, "notes": ["The gradients are for atoms at rest. Vzz is the tensor's principal value of largest size. A coupling is the size of eQVzz/h, for the isotope's tabulated quadrupole moment Q (Stone, IAEA, INDC(NDS)-0833, 2021).", "Spin–orbit coupling is left out, which can move the gradients at and beside Ta and Pt. In our tests it moved some heavy elements' by next to nothing, and Bi's in Bi₂Se₃ by over half.", "We haven't compared a gradient at Pt with measurement, so the known error doesn't cover it."], "caution": "Some of these results are doubtful; see the notes after them.", "values": {"sites": {"Ta": {"Vzz_1e21_V_per_m2": -4.84, "asymmetry": 0.0, "isotope": "181Ta", "quadrupole_coupling_size_MHz": 371, "highest_NQR_line_MHz": 79.5}, "Pd": {"Vzz_1e21_V_per_m2": -4.9, "asymmetry": 0.03, "isotope": "105Pd", "quadrupole_coupling_size_MHz": 78.2, "highest_NQR_line_MHz": 23.5}, "Pt": {"Vzz_1e21_V_per_m2": -17.5, "asymmetry": 0.01, "Vzz_axis": "along c (along its bonds to Pd and Ta)"}}}, "structure": {"cell": {"a": 4.762, "b": 4.778, "c": 8.418}, "sites": [["Ta", "4b", 0.25, 0.238, 0], ["Pd", "4b", 0.25, 0.2307, 0.3324], ["Pt", "4b", 0.25, 0.2302, 0.6569]], "relaxed_in": "r²SCAN", "starting_structure": "a guess, made by putting other elements into another crystal's structure, and relaxing or resizing it with learned potentials"}, "ground_state": {"method": "r²SCAN", "program": "our DFT code", "energy_above_hull_meV_per_atom": 0, "magnetic_order": "none"}, "notes_on_the_results": {"notes": ["Among the atoms of Pt, Vzz lies along 2 different directions.", "By Löwdin's projections in our DFT code, Pt's d orbitals hold 8.89 electrons, and dxy + dx²−y² − (dxz + dyz)/2 − dz² is +0.04, with z along the axis of Vzz. These counts move charge from anions to cations, so they compare only between sites with like neighbours, and to about 0.03 electron. A positive imbalance makes Vzz more positive, but uneven p orbitals, which aren't counted, often outweigh it.", "The gradient at Pd and Pt is what is left of large parts that cancel. In our repeats of gradients over 0.3 × 10²¹ V/m² that passed our other checks, our DFT code's and VASP's sizes differed by over a quarter at 3 of 36 sites of Pd.", "At Ta and Pd, a coarser mesh of k-points may change the gradient by up to a quarter, or by 0.04 × 10²¹ V/m² where it is small."]}, "run_times": {"this_property": ["Our DFT code, r²SCAN single point with electric field gradients (6 atoms, 4,320 k-points): 3.6 min on 4 vCPUs (Intel Xeon).", "Our DFT code, r²SCAN single point with electric field gradients on a coarser k-mesh as a check (6 atoms, 2,000 k-points): 2.3 min on 4 vCPUs (Intel Xeon).", "Our DFT code, r²SCAN single point (6 atoms, 972 k-points): 47 s on 4 vCPUs (AMD EPYC).", "Together these used 27 vCPU-minutes."]}}